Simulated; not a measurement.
{"material": "amorphous Ti₅₈Ta₄₂ oxide", "nominal_atomic_percent": {"O": 68.85, "Ta": 13.08, "Ti": 18.07}, "how_its_cells_were_made": "The learned potential PET-MAD-S 1.6 cooled 6 melts of about 100 atoms (starting temperature 3900 to 4100 K) at 86 to 91 K/ps, with its pressure corrected to DFT's, to 45% of their starting temperature, and then to 300 K in a few ps. VASP, in r²SCAN+rVV10 without spin, then relaxed each glass's atoms and volume at 0 K. Springs kept the hot anions from pairing. So fast a quench leaves more disorder than a real glass has, and the composition may really crystallise or unmix.", "cell": "Number 5 of 6. One cell's values scatter about the glass's.", "atoms_in_the_cell": {"O": 71, "Ta": 14, "Ti": 18}, "structure": {"method": "A learned potential's quench, last relaxed in r²SCAN+rVV10 by our DFT code.", "cubic_cell_side_angstrom": 10.868, "positions_angstrom": {"O": [[0.88, 9.22, 4.95], [0.85, 4.65, 0.27], [1.65, 4.99, 8.34], [1.04, 2.6, 2.21], [9.14, 1.28, 2.17], [5.23, 10.67, 0.72], [5.27, 5.98, 10.85], [1.88, 0.89, 5.18], [10.05, 5.09, 4.76], [5.46, 1.83, 5.2], [3.35, 6.87, 9.03], [5.08, 8.28, 7.59], [6.52, 0.39, 3.18], [10.84, 6.98, 7.1], [1.92, 2.07, 10.01], [5.21, 0.1, 6.77], [6.14, 9.1, 4.95], [7.91, 7.02, 3.23], [9.33, 2.15, 6.71], [1.11, 1.98, 7.64], [7.8, 0.01, 10.71], [9.48, 5.53, 9.43], [9.35, 8.5, 9.26], [8.19, 10.71, 5.45], [9.91, 4.31, 2.24], [5.01, 6.35, 3.1], [8.04, 2.37, 4.44], [8.67, 5.23, 6.78], [8.76, 8.05, 6.23], [9.03, 9.54, 3.27], [7.31, 6.88, 8.14], [4.78, 4.56, 4.95], [4.05, 0.33, 3.41], [0.45, 10.08, 9.26], [2.92, 8.61, 3.04], [10.8, 2.88, 4.89], [3.25, 10.78, 8.7], [0.03, 0.57, 0.43], [10.76, 8.98, 0.91], [2.22, 8.81, 7.39], [9.25, 0.76, 9.09], [0.92, 7.04, 9.58], [1.31, 10.44, 2.51], [10.31, 10.55, 6.73], [3.52, 1.8, 1.24], [5.97, 8.37, 10.04], [6.75, 6.82, 5.48], [3.11, 4.14, 10.05], [9.13, 3.05, 10.79], [7.01, 1.36, 8.21], [2.45, 9.7, 0.21], [9.09, 6.39, 0.99], [5.31, 5.36, 8.06], [6.41, 2.06, 0.42], [1.88, 4.87, 3.82], [2.62, 3.63, 6.41], [10.32, 0.48, 4.27], [2.81, 6.95, 0.83], [3.38, 4.4, 1.64], [7.27, 3.7, 9.15], [7.67, 4.73, 4.44], [5.71, 3.02, 2.72], [6.72, 3.44, 6.53], [2.73, 6.41, 6.18], [3.72, 9.71, 5.43], [10.0, 7.55, 4.2], [4.25, 2.54, 8.12], [0.53, 7.17, 2.23], [7.53, 9.69, 7.68], [6.08, 8.57, 2.14], [8.46, 8.88, 0.85]], "Ta": [[2.34, 10.15, 4.16], [9.84, 9.38, 5.03], [9.84, 4.74, 0.4], [7.76, 1.98, 9.99], [9.29, 6.95, 8.26], [9.58, 7.81, 2.16], [1.79, 8.52, 1.54], [9.71, 10.06, 10.43], [1.77, 7.05, 7.67], [5.22, 1.32, 1.84], [6.59, 9.38, 0.53], [2.46, 3.23, 8.37], [6.22, 3.52, 4.44], [0.27, 1.35, 6.09]], "Ti": [[8.35, 0.69, 3.69], [6.74, 8.32, 6.68], [9.02, 3.63, 5.56], [6.21, 7.56, 3.69], [5.18, 6.81, 9.16], [2.39, 3.12, 0.74], [0.3, 4.11, 3.54], [8.65, 6.42, 4.97], [7.01, 4.81, 7.8], [0.07, 1.02, 2.2], [4.28, 5.93, 1.48], [5.59, 1.9, 7.14], [1.84, 0.09, 9.89], [2.08, 5.84, 10.19], [3.02, 4.89, 5.26], [5.29, 10.8, 4.76], [3.85, 9.7, 7.39], [8.49, 0.3, 7.38]]}}, "density": {"method": "The volume that VASP's r²SCAN+rVV10 gave after the learned potential's quench.", "known_error": "It was 4% from the measured density (root mean square) in 45 oxide glasses and dense films.", "g_per_cm3": 5.86}, "thermal_conductivity": {"method": "Calculated by the harmonic theory of Allen and Feldman, in r²SCAN+rVV10 without spin, by our plane-wave PAW DFT code. That relaxed the cell's atoms again at its volume, to 0.003 eV/Å, and found its force constants by perturbation theory, at 500 eV and Γ. They were interpolated to 4×4×4 wavevectors, with the long-ranged forces of the Born charges. A mode's diffusivity sums its couplings to the others by the heat flux, and we gave that sum's delta function a Gaussian's standard deviation of 1.2 meV, which is four spacings of the lower half of the modes. The modes have Bose–Einstein statistics, and the structure is frozen at every temperature. Anharmonicity, the long free paths of sound waves, any electrons' heat and a film's interfaces are left out.", "known_error": "It usually reads low, and it failed its check on films. For about 55 bulk oxide glasses at room temperature, it gave a median 0.8 of the measured value, and 0.65 to 1.1 for eight in ten. About a quarter of those were measured as diffusivities, which we multiplied by our own heat capacities. For 19 oxide and nitride films the median was 0.8 too, but that range was 0.5 to 1.6, and it predicted the changes between one laboratory's films no better than assuming none. In–Zn and In–Ga–Zn oxides read 0.45 to 0.75, and no oxide of Hf or Zr could be checked. Other temperatures are nearly unchecked, and the cold values can be much lower still, as Si₃N₄'s was at 100 K.", "at_300_k_w_per_m_k": 0.829, "along_x_y_and_z_at_300_k_w_per_m_k": [0.761, 0.903, 0.822], "by_temperature_w_per_m_k": {"100 K": 0.377, "150 K": 0.546, "200 K": 0.671, "250 K": 0.762, "300 K": 0.829, "400 K": 0.915, "500 K": 0.965, "600 K": 0.996}}, "dielectric_response": {"method": "Perturbation theory in r²SCAN+rVV10 by our DFT code, on a shifted 2×2×2 mesh, with the ions' part from the harmonic modes at Γ. One soft mode can dominate that part in a cell.", "known_error": "These weren't themselves checked against measurements. In 356 oxide cells both constants were a median 2% above those of a method in VASP, whose static constant erred by about 25% against measured oxides. That one was 1.6 to 1.8 times too high for five of nine films with much La or Zr, and only 0.4 to 0.6 of the four highest measured constants, those of Nb₂O₅, SrTa₂O₆, LaLuO₃ and a bismuth borate.", "electronic_dielectric_constant": 4.95, "static_dielectric_constant": 23.4, "mean_born_charges_e": {"O": -2.57, "Ta": 6.46, "Ti": 5.12}}, "run_times": ["r²SCAN+rVV10 relaxation, perturbation theory with a field and Allen–Feldman sums in our DFT code (103 atoms): 643 s on 16 vCPUs (AMD EPYC)."]}